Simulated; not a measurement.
{"formula": "ScNbIr2Sb2", "space_group": "Pmn2_1", "property": "Mössbauer parameters", "of": {"nucleus": "193Ir"}, "method": {"name": "r²SCAN", "program": "dft", "known_error": "These runs use's own PAW data, which differ from the ground state's."}, "notes": ["Spin–orbit coupling is left out, which can move the gradients at and beside Ir and Sb. In our tests it moved some heavy elements' by next to nothing, and Bi's in Bi₂Se₃ by over half.", "Where the asymmetry is near 1, the signs and Vzz's axis say little."], "caution": "The crystal's structure or ground state is in some doubt; see the notes after the results.", "structure": {"cell": {"a": 4.424, "b": 8.835, "c": 6.245}, "sites": [["Sc", "2a", 0, 0.1246, 0], ["Nb", "2a", 0, 0.6238, 0.0133], ["Ir", "2a", 0, 0.3851, 0.2717], ["Ir", "2a", 0, 0.8622, 0.2421], ["Sb", "2a", 0, 0.1197, 0.4971], ["Sb", "2a", 0, 0.6308, 0.5179]], "relaxed_in": "r²SCAN", "starting_structure": "a calculated one from the Open Quantum Materials Database"}, "values": {"sites": {"Ir1": {"isomer_shift_mm_per_s": 0.46, "quadrupole_splitting_mm_per_s": -0.76, "Vzz_1e21_V_per_m2": -4.39, "asymmetry": 0.91, "Vzz_axis": "towards a neighbouring Sb"}, "Ir2": {"isomer_shift_mm_per_s": 0.35, "quadrupole_splitting_mm_per_s": 1.75, "Vzz_1e21_V_per_m2": 10.9, "asymmetry": 0.54, "Vzz_axis": "along its bonds to Nb and Sb"}}, "mean_isomer_shift_mm_per_s": 0.4}, "ground_state": {"method": "r²SCAN", "program": "dft", "energy_above_hull_meV_per_atom": 0, "magnetic_order": "none"}, "notes_on_the_results": {"notes": ["The parameters are for atoms at rest. Velocities are for the γ ray of 73 keV. The splitting has the sign of eQVzz, for the ground level's tabulated quadrupole moment Q of +751 mb (Stone, IAEA, INDC(NDS)-0833, 2021). A site's number counts its element's sites in the structure's order.", "By Löwdin's projections in the DFT code, Ir1's d orbitals hold 8.11 electrons, and dxy + dx²−y² − (dxz + dyz)/2 − dz² is −0.11, with z along the axis of Vzz; Ir2's d orbitals hold 8.18 electrons, and dxy + dx²−y² − (dxz + dyz)/2 − dz² is +0.16, with z along the axis of Vzz. These counts move charge from anions to cations, so they compare only between sites with like neighbours, and to about 0.03 electron. A positive imbalance makes Vzz more positive, but uneven p orbitals, which aren't counted, often outweigh it.", "The isomer shift is against Ir metal, from the density at the nucleus by a straight line that is fitted to the measured shifts of 7 sites. So few sites make the known error itself unsure, and five of them are complex ions, which we calculated in salts of our own choice.", "The remaining notes are on the crystal's structure and ground state.", "Without spin–orbit coupling, a narrow gap in r²SCAN of a compound of Sb, Te, Hg or Tl can be too wide as well as too narrow."]}, "run_times": {"this_property": ["r²SCAN single point with electric field gradients (12 atoms, 144 k-points): 43 s on 4 vCPUs (Intel Xeon).", "r²SCAN single point (12 atoms, 144 k-points): 40 s on 4 vCPUs (AMD EPYC).", "Together these used 5.5 vCPU-minutes."]}}